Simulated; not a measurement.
{"material": "La₃Sn₇ on Si(110)", "family": "metallic compounds on silicon and germanium", "design": {"semiconductor": "Si", "face": "(110)", "contact": "La3Sn7"}, "name": "La₃Sn₇ on Si(110)", "semiconductor": "Si", "semiconductor_face": "(110)", "contact": "La3Sn7", "contact_structure": "relaxed from COD 1563210", "contact_space_group": "Cmmm", "spin": "none, so any magnetic order is left out", "terminating_element": null, "segregated_element": null, "method": "Periodic cells of alternating semiconductor and contact, each with two interfaces and its own orientation of the contact, which takes the strain. The learned potential PET-MAD chose each cell's endings and arrangement. Our DFT code then relaxed all but the semiconductor's middle in r²SCAN (PAW, 480 eV). A barrier joins r²SCAN's Fermi level to the bulk's HSE06 band edges through the electrostatic potential in that middle, with spin–orbit coupling in the valence edge. It and the interface energy are means of the cell's two interfaces. The interface energy is against the bulk semiconductor and the strained contact, whose strain energy is the learned potential's, at the chemical potentials given, which are in the middle of any range that is left free, and against the pure element for any added atoms. That with no reservoir has each cell at the potentials that favour it least, of those that the two crystals allow. A relaxation has settled once its forces are under 0.12 eV/Å and the next step promises under 0.03 eV, or once they are under 0.35 eV/Å and two steps have gained under 0.03 eV.", "check_against_measurements": {"summary": "This method failed its comparison with measurements on such contacts. Against published barriers of 12 compound contacts on Si and Ge, half of them sputtered nitrides and most with one reading, it was 0.30 eV off (root mean square). The difference between two contacts was 0.36 eV off, which is worse than the 0.26 eV of predicting none, and had the right sign in only 7 of 18 pairs that differ by 0.2 eV or more. Three of the nitrides, including the worst miss, had an amorphous layer at the interface, which the calculation lacks, but it fails without them too. SiGe and interface energies are unchecked. So these values are this method's, and aren't known to be a real contact's.", "properties": {}}, "notes": ["every interface is clean and at 0 K; the search lets the outer 3 to 4 Å of each crystal mix, which for a reactive metal can take up most or all of the contact, as that may be only 11 Å thick", "the search is short and can miss the lowest arrangement, and the barriers have no image lowering or band bending", "the k-mesh is shifted to leave out the zone's centre, so states at a band's very edge aren't sampled; a negative barrier means that the Fermi level lies in the band, and its size is rough", "VASP supplied the band edges' small steps from the k-mesh to the true extrema, and the spin–orbit shift"], "electron_barrier_eV": 0.62, "hole_barrier_eV": 0.5, "hse06_band_gap_eV": 1.12, "interface_energy_J_per_m2": 0.51, "interface_energy_with_no_reservoir_J_per_m2": 1.11, "values_are": "means over the cells", "cells_without_a_result": 0, "barrier_standard_error_eV": 0.1, "barrier_standard_error_is": "from the 0.14 eV by which such a contact's cells usually scatter", "chemical_potentials_against_the_elements_eV": {"Si": 0.0, "La": -1.26, "Sn": -0.54}, "cells": [{"contact_face": "(010)", "contact_strains_percent": [2.3, -4.9], "area_angstrom2": 104.6, "formula": "La25Si132Sn45", "electron_barrier_eV": 0.7, "hole_barrier_eV": 0.42, "interface_energy_J_per_m2": 0.51, "k_mesh": [4, 2, 1], "largest_force_eV_per_angstrom": 0.058, "relaxation_settled": true, "thickest_mixed_layer_angstrom": 0.0, "contact_atoms": 70, "contact_atoms_over_3.6_angstrom_from_the_semiconductors": 54, "structure_from_the_learned_potential": {"lattice_angstrom": [[3.846, 5.44, 0.0], [-11.539, 10.879, 0.0], [2.392, -1.988, 45.2]], "species": ["Sn", "Sn", "Sn", "Sn", "Sn", "Sn", "Sn", "Sn", "Sn", "Sn", "La", "La", "La", "La", "La", "Si", "Si", "Si", "Si", "Si", "Si", "Si", "Si", "Si", "Si", "Si", "Si", "Si", "Si", "Si", "Si", "Si", "Si", "Si", "Si", "Si", "Si", "Si", "Si", "Si", "Si", "Si", "Si", "Si", "Si", "Si", "Si", "Si", "Si", "Si", "Si", "Si", "Si", "Si", "Si", "Si", "Si", "Si", "Si", "Si", "Si", "Si", "Si", "Si", "Si", "Si", "Si", "Si", "Si", "Si", "Si", "Si", "Si", "Si", "Si", "Si", "Si", "Si", "Si", "Si", "Si", "Si", "Si", "Si", "Si", "Si", "Si", "Si", "Si", "Si", "Si", "Si", "Si", "Si", "Si", "Si", "Si", "Si", "Si", "Si", "Si", "Si", "Si", "Si", "Si", "Si", "Si", "Si", "Si", "Si", "Si", "Si", "Si", "Si", "Si", "Si", "Si", "Si", "Si", "Si", "Si", "Si", "Si", "Si", "Si", "Si", "Si", "Si", "Si", "Si", "Si", "Si", "Si", "Si", "Si", "Si", "Si", "Si", "Si", "Si", "Si", "Si", "Si", "Si", "Si", "Si", "Si", "La", "La", "La", "La", "La", "Sn", "Sn", "Sn", "Sn", "Sn", "Sn", "Sn", "Sn", "Sn", "Sn", "La", "La", "La", "La", "La", "Sn", "Sn", "Sn", "Sn", "Sn", "Sn", "Sn", "Sn", "Sn", "Sn", "Sn", "Sn", "Sn", "Sn", "Sn", "La", "La", "La", "La", "La", "Sn", "Sn", "Sn", "Sn", "Sn", "Sn", "Sn", "Sn", "Sn", "Sn", "La", "La", "La", "La", "La"], "cartesian_positions_angstrom": [[-8.29, 14.675, -17.195], [-1.406, 2.813, -17.097], [-7.477, 10.398, -16.7], [-2.199, 7.134, -16.669], [-2.911, 11.488, -16.493], [2.78, 5.975, -15.317], [-7.838, 12.747, -15.024], [-1.872, 4.799, -14.984], [-7.049, 8.237, -14.606], [-2.6, 9.319, -14.584], [0.882, 3.276, -14.178], [-9.75, 10.09, -13.994], [0.087, 7.434, -13.93], [-5.374, 11.079, -13.667], [-4.306, 6.508, -13.662], [-0.78, 0.733, -12.765], [-3.83, 3.956, -11.685], [-5.782, 13.703, -11.673], [-7.699, 9.738, -11.644], [-3.741, 9.43, -11.656], [-5.858, 8.252, -11.654], [-1.92, 7.924, -11.628], [0.066, 4.257, -11.528], [-1.71, 2.665, -11.496], [-7.857, 15.043, -11.474], [1.855, 2.657, -11.477], [-5.754, 6.801, -9.761], [-3.851, 10.878, -9.758], [-3.842, 5.355, -9.725], [-5.763, 12.316, -9.719], [-7.672, 10.925, -9.628], [-1.94, 6.757, -9.608], [0.024, 5.481, -9.555], [-9.614, 12.236, -9.552], [1.962, 6.827, -9.524], [-7.693, 16.323, -9.511], [-5.747, 8.135, -7.771], [-3.857, 9.555, -7.766], [-5.727, 13.6, -7.722], [-7.652, 9.529, -7.725], [-3.881, 4.083, -7.721], [-1.958, 8.157, -7.714], [0.016, 4.098, -7.658], [1.926, 2.72, -7.647], [-1.928, 2.769, -7.65], [-7.671, 14.928, -7.647], [-5.751, 12.242, -5.785], [-1.94, 6.809, -5.776], [-5.768, 6.812, -5.799], [-9.604, 12.222, -5.75], [1.927, 6.808, -5.759], [-7.671, 10.871, -5.778], [-3.86, 5.439, -5.783], [-3.84, 10.874, -5.793], [-11.535, 10.88, -5.752], [-0.003, 5.462, -5.75], [-7.693, 9.519, -3.846], [-3.846, 4.08, -3.846], [-3.846, 9.519, -3.846], [-7.693, 14.959, -3.846], [0.0, 4.08, -3.846], [-5.77, 13.599, -3.846], [-1.923, 8.159, -3.846], [-5.77, 8.159, -3.846], [-9.616, 13.599, -3.846], [-1.923, 2.72, -3.846], [-5.77, 12.239, -1.923], [-1.923, 6.8, -1.923], [-5.77, 6.8, -1.923], [-9.616, 12.239, -1.923], [1.923, 6.8, -1.923], [-7.693, 10.879, -1.923], [-3.846, 5.44, -1.923], [-3.846, 10.879, -1.923], [-11.539, 10.879, -1.923], [0.0, 5.44, -1.923], [-7.693, 9.519, 0.0], [-3.846, 4.08, 0.0], [-3.846, 9.519, 0.0], [-7.693, 14.959, 0.0], [0.0, 4.08, 0.0], [-5.77, 13.599, 0.0], [-1.923, 8.159, 0.0], [-5.77, 8.159, 0.0], [-9.616, 13.599, 0.0], [-1.923, 2.72, 0.0], [-5.77, 12.239, 1.923], [-1.923, 6.8, 1.923], [-5.77, 6.8, 1.923], [-9.616, 12.239, 1.923], [1.923, 6.8, 1.923], [-7.693, 10.879, 1.923], [-3.846, 5.44, 1.923], [-3.846, 10.879, 1.923], [-11.539, 10.879, 1.923], [0.0, 5.44, 1.923], [-7.693, 9.519, 3.846], [-3.846, 4.08, 3.846], [-3.846, 9.519, 3.846], [-7.693, 14.959, 3.846], [0.0, 4.08, 3.846], [-5.77, 13.599, 3.846], [-1.923, 8.159, 3.846], [-5.77, 8.159, 3.846], [-9.616, 13.599, 3.846], [-1.923, 2.72, 3.846], [-5.791, 12.249, 5.778], [-1.921, 6.777, 5.75], [-5.775, 6.798, 5.752], [-9.62, 12.246, 5.793], [1.937, 6.801, 5.783], [-7.71, 10.877, 5.783], [-3.851, 5.431, 5.759], [-3.859, 10.896, 5.749], [-11.54, 10.869, 5.796], [0.016, 5.432, 5.773], [-5.792, 8.191, 7.643], [-3.844, 4.032, 7.653], [-3.85, 9.519, 7.646], [-1.94, 8.142, 7.656], [0.036, 4.085, 7.711], [-7.735, 9.52, 7.72], [-1.888, 2.721, 7.719], [-5.809, 13.591, 7.723], [-9.605, 13.567, 7.764], [-7.714, 14.986, 7.767], [-5.771, 6.796, 9.508], [-3.886, 5.412, 9.53], [-3.849, 10.883, 9.55], [-1.948, 6.758, 9.554], [0.017, 5.484, 9.605], [-5.793, 12.193, 9.624], [-7.702, 10.804, 9.717], [1.918, 6.887, 9.722], [-9.615, 12.238, 9.753], [3.828, 5.44, 9.758], [-3.777, 9.588, 11.477], [-5.609, 8.085, 11.466], [-4.058, 4.13, 11.5], [-1.99, 7.98, 11.526], [0.002, 4.312, 11.621], [-7.609, 14.859, 11.645], [1.819, 2.805, 11.648], [-5.762, 13.381, 11.638], [-7.688, 9.424, 11.671], [-1.936, 2.845, 11.679], [-5.005, 6.072, 12.756], [2.393, 5.743, 13.66], [-8.088, 12.053, 13.68], [-2.001, 4.826, 13.918], [-7.556, 7.612, 14.0], [-2.797, 8.984, 14.175], [0.677, 2.929, 14.585], [-6.409, 14.894, 14.607], [-0.041, 7.459, 14.975], [-5.618, 10.395, 15.025], [-4.684, 6.277, 15.306], [-10.551, 11.641, 16.498], [0.28, 5.121, 16.657], [-5.982, 12.736, 16.712], [-0.512, 9.44, 17.089], [-5.165, 8.454, 17.179], [-8.628, 14.367, 17.523], [-1.598, 2.397, 17.629], [-2.407, 6.736, 17.762], [-3.247, 11.15, 17.768], [-7.948, 10.033, 17.658], [0.657, 2.986, 20.039], [-0.084, 7.336, 20.07], [-4.763, 6.197, 20.119], [-5.591, 10.558, 20.059], [-6.357, 14.906, 20.05], [2.513, 5.631, 20.06], [-2.059, 4.541, 20.124], [-2.824, 8.943, 20.142], [-7.484, 7.888, 20.144], [-8.231, 12.245, 20.073], [0.237, 5.136, 22.591], [-0.537, 9.481, 22.698], [-5.157, 8.372, 22.602], [-5.908, 12.78, 22.582], [-10.527, 11.671, 22.479], [-1.685, 2.417, 22.603], [-2.45, 6.758, 22.578], [-3.245, 11.094, 22.597], [-7.817, 10.059, 22.61], [-8.613, 14.396, 22.626], [2.525, 5.726, 25.078], [-2.049, 4.637, 25.139], [-2.846, 8.899, 25.13], [-7.44, 7.816, 25.06], [-8.253, 12.201, 25.06], [-0.187, 7.283, 25.158], [-4.712, 6.242, 25.143], [-5.475, 10.59, 25.139], [-6.304, 14.948, 25.077], [0.558, 2.932, 25.127], [-1.772, 2.434, 27.572], [-2.441, 6.779, 27.685], [-3.113, 11.111, 27.55], [-7.816, 9.995, 27.434], [-8.656, 14.41, 27.44]]}, "structure_relaxed_in_r2scan": {"lattice_angstrom": [[3.846, 5.44, 0.0], [-11.539, 10.879, 0.0], [2.409, -1.926, 45.276]], "species": ["Sn", "Sn", "Sn", "Sn", "Sn", "Sn", "Sn", "Sn", "Sn", "Sn", "La", "La", "La", "La", "La", "Si", "Si", "Si", "Si", "Si", "Si", "Si", "Si", "Si", "Si", "Si", "Si", "Si", "Si", "Si", "Si", "Si", "Si", "Si", "Si", "Si", "Si", "Si", "Si", "Si", "Si", "Si", "Si", "Si", "Si", "Si", "Si", "Si", "Si", "Si", "Si", "Si", "Si", "Si", "Si", "Si", "Si", "Si", "Si", "Si", "Si", "Si", "Si", "Si", "Si", "Si", "Si", "Si", "Si", "Si", "Si", "Si", "Si", "Si", "Si", "Si", "Si", "Si", "Si", "Si", "Si", "Si", "Si", "Si", "Si", "Si", "Si", "Si", "Si", "Si", "Si", "Si", "Si", "Si", "Si", "Si", "Si", "Si", "Si", "Si", "Si", "Si", "Si", "Si", "Si", "Si", "Si", "Si", "Si", "Si", "Si", "Si", "Si", "Si", "Si", "Si", "Si", "Si", "Si", "Si", "Si", "Si", "Si", "Si", "Si", "Si", "Si", "Si", "Si", "Si", "Si", "Si", "Si", "Si", "Si", "Si", "Si", "Si", "Si", "Si", "Si", "Si", "Si", "Si", "Si", "Si", "Si", "La", "La", "La", "La", "La", "Sn", "Sn", "Sn", "Sn", "Sn", "Sn", "Sn", "Sn", "Sn", "Sn", "La", "La", "La", "La", "La", "Sn", "Sn", "Sn", "Sn", "Sn", "Sn", "Sn", "Sn", "Sn", "Sn", "Sn", "Sn", "Sn", "Sn", "Sn", "La", "La", "La", "La", "La", "Sn", "Sn", "Sn", "Sn", "Sn", "Sn", "Sn", "Sn", "Sn", "Sn", "La", "La", "La", "La", "La"], "cartesian_positions_angstrom": [[-8.315, 14.645, -17.172], [-1.443, 2.709, -17.018], [-7.488, 10.321, -16.718], [-2.21, 7.11, -16.66], [-2.913, 11.455, -16.41], [2.714, 5.873, -15.264], [-7.88, 12.672, -15.058], [-1.895, 4.762, -15.005], [-7.057, 8.201, -14.56], [-2.582, 9.275, -14.567], [0.827, 3.175, -14.21], [-9.796, 9.956, -14.046], [0.075, 7.358, -13.889], [-5.434, 11.043, -13.629], [-4.264, 6.485, -13.585], [-0.615, 0.79, -12.732], [-3.839, 3.963, -11.683], [-5.785, 13.675, -11.66], [-7.737, 9.74, -11.658], [-3.73, 9.444, -11.657], [-5.881, 8.271, -11.66], [-1.922, 7.924, -11.61], [0.048, 4.336, -11.583], [-1.702, 2.689, -11.508], [-7.837, 15.056, -11.447], [1.839, 2.744, -11.462], [-5.744, 6.783, -9.756], [-3.855, 10.893, -9.736], [-3.829, 5.334, -9.708], [-5.772, 12.32, -9.696], [-7.685, 10.939, -9.646], [-1.94, 6.752, -9.597], [0.034, 5.489, -9.565], [-9.616, 12.274, -9.568], [1.97, 6.84, -9.527], [-7.674, 16.344, -9.492], [-5.752, 8.144, -7.777], [-3.854, 9.551, -7.757], [-5.726, 13.607, -7.71], [-7.658, 9.542, -7.738], [-3.886, 4.077, -7.707], [-1.96, 8.15, -7.706], [0.022, 4.105, -7.664], [1.93, 2.73, -7.647], [-1.923, 2.777, -7.648], [-7.667, 14.936, -7.636], [-5.751, 12.245, -5.782], [-1.944, 6.81, -5.771], [-5.771, 6.816, -5.802], [-9.597, 12.228, -5.754], [1.928, 6.81, -5.762], [-7.668, 10.868, -5.782], [-3.863, 5.44, -5.779], [-3.844, 10.874, -5.791], [-11.531, 10.886, -5.749], [-0.006, 5.464, -5.755], [-7.693, 9.519, -3.846], [-3.846, 4.08, -3.846], [-3.846, 9.519, -3.846], [-7.693, 14.959, -3.846], [0.0, 4.08, -3.846], [-5.77, 13.599, -3.846], [-1.923, 8.159, -3.846], [-5.77, 8.159, -3.846], [-9.616, 13.599, -3.846], [-1.923, 2.72, -3.846], [-5.77, 12.239, -1.923], [-1.923, 6.8, -1.923], [-5.77, 6.8, -1.923], [-9.616, 12.239, -1.923], [1.923, 6.8, -1.923], [-7.693, 10.879, -1.923], [-3.846, 5.44, -1.923], [-3.846, 10.879, -1.923], [-11.539, 10.879, -1.923], [0.0, 5.44, -1.923], [-7.693, 9.519, 0.0], [-3.846, 4.08, 0.0], [-3.846, 9.519, 0.0], [-7.693, 14.959, 0.0], [0.0, 4.08, 0.0], [-5.77, 13.599, 0.0], [-1.923, 8.159, 0.0], [-5.77, 8.159, 0.0], [-9.616, 13.599, 0.0], [-1.923, 2.72, 0.0], [-5.77, 12.239, 1.923], [-1.923, 6.8, 1.923], [-5.77, 6.8, 1.923], [-9.616, 12.239, 1.923], [1.923, 6.8, 1.923], [-7.693, 10.879, 1.923], [-3.846, 5.44, 1.923], [-3.846, 10.879, 1.923], [-11.539, 10.879, 1.923], [0.0, 5.44, 1.923], [-7.693, 9.519, 3.846], [-3.846, 4.08, 3.846], [-3.846, 9.519, 3.846], [-7.693, 14.959, 3.846], [0.0, 4.08, 3.846], [-5.77, 13.599, 3.846], [-1.923, 8.159, 3.846], [-5.77, 8.159, 3.846], [-9.616, 13.599, 3.846], [-1.923, 2.72, 3.846], [-5.796, 12.251, 5.78], [-1.918, 6.775, 5.753], [-5.779, 6.791, 5.746], [-9.618, 12.246, 5.79], [1.941, 6.799, 5.777], [-7.712, 10.874, 5.779], [-3.851, 5.43, 5.759], [-3.867, 10.892, 5.752], [-11.537, 10.864, 5.8], [0.021, 5.431, 5.768], [-5.797, 8.183, 7.631], [-3.847, 4.023, 7.643], [-3.855, 9.508, 7.642], [-1.946, 8.135, 7.659], [0.038, 4.09, 7.701], [-7.738, 9.511, 7.706], [-1.882, 2.725, 7.702], [-5.804, 13.577, 7.734], [-9.607, 13.569, 7.755], [-7.709, 14.975, 7.774], [-5.79, 6.773, 9.485], [-3.894, 5.399, 9.52], [-3.847, 10.843, 9.562], [-1.958, 6.75, 9.558], [0.016, 5.488, 9.59], [-5.778, 12.177, 9.638], [-7.69, 10.797, 9.691], [1.906, 6.905, 9.701], [-9.607, 12.224, 9.731], [3.821, 5.456, 9.754], [-3.763, 9.494, 11.454], [-5.626, 8.061, 11.438], [-4.068, 4.108, 11.499], [-1.971, 7.902, 11.575], [-0.002, 4.313, 11.6], [-7.579, 14.841, 11.653], [1.805, 2.795, 11.65], [-5.724, 13.374, 11.648], [-7.678, 9.439, 11.651], [-1.932, 2.837, 11.673], [-5.156, 6.005, 12.718], [2.343, 5.755, 13.567], [-8.031, 12.066, 13.613], [-1.998, 4.88, 13.877], [-7.512, 7.716, 14.034], [-2.751, 9.058, 14.2], [0.657, 2.958, 14.546], [-6.406, 14.909, 14.538], [-0.029, 7.47, 14.986], [-5.584, 10.437, 15.037], [-4.635, 6.358, 15.248], [-10.552, 11.654, 16.389], [0.285, 5.121, 16.642], [-5.979, 12.785, 16.699], [-0.483, 9.518, 17.004], [-5.153, 8.462, 17.154], [-8.628, 14.384, 17.537], [-1.596, 2.414, 17.659], [-2.357, 6.789, 17.76], [-3.247, 11.177, 17.741], [-7.931, 10.064, 17.667], [0.66, 2.984, 20.098], [-0.082, 7.369, 20.117], [-4.753, 6.212, 20.14], [-5.564, 10.573, 20.093], [-6.348, 14.907, 20.094], [2.519, 5.642, 20.085], [-2.024, 4.585, 20.117], [-2.832, 8.971, 20.137], [-7.475, 7.886, 20.133], [-8.205, 12.258, 20.09], [0.238, 5.141, 22.624], [-0.53, 9.502, 22.698], [-5.146, 8.38, 22.632], [-5.915, 12.787, 22.62], [-10.534, 11.662, 22.551], [-1.686, 2.422, 22.624], [-2.44, 6.774, 22.59], [-3.248, 11.111, 22.618], [-7.814, 10.058, 22.63], [-8.622, 14.39, 22.658], [2.505, 5.706, 25.132], [-2.041, 4.647, 25.162], [-2.856, 8.91, 25.158], [-7.434, 7.844, 25.116], [-8.228, 12.2, 25.115], [-0.182, 7.303, 25.152], [-4.714, 6.26, 25.155], [-5.497, 10.597, 25.157], [-6.308, 14.957, 25.11], [0.56, 2.918, 25.132], [-1.768, 2.443, 27.593], [-2.432, 6.792, 27.716], [-3.129, 11.111, 27.583], [-7.812, 9.997, 27.51], [-8.701, 14.388, 27.492]]}}, {"contact_face": "(010)", "contact_strains_percent": [4.2, -6.6], "area_angstrom2": 104.6, "formula": "La26Si131Sn45", "electron_barrier_eV": 0.54, "hole_barrier_eV": 0.58, "interface_energy_J_per_m2": 0.5, "rough_electron_barriers_at_the_semiconductors_upper_and_lower_faces_from_the_field_in_its_middle_eV": [0.62, 0.46], "k_mesh": [4, 2, 1], "largest_force_eV_per_angstrom": 0.058, "relaxation_settled": true, "thickest_mixed_layer_angstrom": 0.7, "contact_atoms": 71, "contact_atoms_over_3.6_angstrom_from_the_semiconductors": 54, "structure_from_the_learned_potential": {"lattice_angstrom": [[3.846, 5.44, 0.0], [-11.539, 10.879, 0.0], [2.492, -2.079, 45.325]], "species": ["Sn", "Sn", "Sn", "Sn", "Sn", "Sn", "Sn", "Sn", "Sn", "Sn", "La", "La", "La", "La", "La", "Si", "Si", "Si", "Si", "Si", "Si", "Si", "Si", "Si", "Si", "La", "Si", "Si", "Si", "Si", "Si", "Si", "Si", "Si", "Si", "Si", "Si", "Si", "Si", "Si", "Si", "Si", "Si", "Si", "Si", "Si", "Si", "Si", "Si", "Si", "Si", "Si", "Si", "Si", "Si", "Si", "Si", "Si", "Si", "Si", "Si", "Si", "Si", "Si", "Si", "Si", "Si", "Si", "Si", "Si", "Si", "Si", "Si", "Si", "Si", "Si", "Si", "Si", "Si", "Si", "Si", "Si", "Si", "Si", "Si", "Si", "Si", "Si", "Si", "Si", "Si", "Si", "Si", "Si", "Si", "Si", "Si", "Si", "Si", "Si", "Si", "Si", "Si", "Si", "Si", "Si", "Si", "Si", "Si", "Si", "Si", "Si", "Si", "Si", "Si", "Si", "Si", "Si", "Si", "Si", "Si", "Si", "Si", "Si", "Si", "Si", "Si", "Si", "Si", "Si", "Si", "Si", "Si", "Si", "Si", "Si", "Si", "Si", "Si", "Si", "Si", "Si", "Si", "Si", "Si", "Si", "Si", "La", "La", "La", "La", "La", "Sn", "Sn", "Sn", "Sn", "Sn", "Sn", "Sn", "Sn", "Sn", "Sn", "La", "La", "La", "La", "La", "Sn", "Sn", "Sn", "Sn", "Sn", "Sn", "Sn", "Sn", "Sn", "Sn", "Sn", "Sn", "Sn", "Sn", "Sn", "La", "La", "La", "La", "La", "Sn", "Sn", "Sn", "Sn", "Sn", "Sn", "Sn", "Sn", "Sn", "Sn", "La", "La", "La", "La", "La"], "cartesian_positions_angstrom": [[-10.46, 11.918, -17.377], [0.316, 5.46, -17.078], [-5.661, 13.112, -16.727], [-4.288, 4.468, -16.671], [-4.996, 8.809, -16.264], [-8.079, 12.516, -15.318], [-1.901, 4.954, -15.103], [2.674, 5.916, -15.287], [-2.69, 9.596, -14.56], [-7.174, 7.976, -14.403], [0.648, 3.116, -14.422], [-9.78, 9.889, -14.189], [-0.016, 7.653, -14.052], [-4.183, 6.68, -13.582], [-5.7, 11.014, -13.568], [-7.851, 13.377, -12.785], [-7.903, 9.712, -11.656], [-5.996, 8.261, -11.654], [-3.859, 9.468, -11.669], [-1.96, 8.022, -11.631], [-3.942, 4.109, -11.658], [-9.952, 13.045, -11.698], [-0.002, 4.1, -11.627], [-1.947, 2.786, -11.586], [-6.264, 14.203, -11.178], [2.696, 5.321, -12.053], [-5.805, 6.844, -9.747], [-3.914, 10.937, -9.779], [-3.877, 5.443, -9.713], [-5.858, 12.355, -9.675], [-1.902, 6.762, -9.669], [-7.702, 10.896, -9.622], [0.096, 5.442, -9.665], [-9.602, 12.222, -9.535], [2.029, 6.837, -9.572], [0.177, -0.145, -9.454], [-5.737, 13.573, -7.654], [-5.769, 8.153, -7.758], [-3.865, 9.557, -7.8], [-1.94, 8.156, -7.754], [-3.874, 4.098, -7.753], [1.923, 2.738, -7.656], [0.029, 4.115, -7.702], [-7.677, 9.524, -7.703], [-7.667, 14.904, -7.543], [-1.91, 2.768, -7.683], [-5.74, 12.21, -5.75], [-1.939, 6.821, -5.792], [-5.763, 6.806, -5.799], [-9.606, 12.234, -5.759], [1.92, 6.82, -5.77], [-7.681, 10.874, -5.771], [-3.849, 5.434, -5.793], [-3.828, 10.854, -5.803], [-11.539, 10.906, -5.72], [-0.007, 5.465, -5.772], [-7.693, 9.519, -3.846], [-3.846, 4.08, -3.846], [-3.846, 9.519, -3.846], [-7.693, 14.959, -3.846], [0.0, 4.08, -3.846], [-5.77, 13.599, -3.846], [-1.923, 8.159, -3.846], [-5.77, 8.159, -3.846], [-9.616, 13.599, -3.846], [-1.923, 2.72, -3.846], [-5.77, 12.239, -1.923], [-1.923, 6.8, -1.923], [-5.77, 6.8, -1.923], [-9.616, 12.239, -1.923], [1.923, 6.8, -1.923], [-7.693, 10.879, -1.923], [-3.846, 5.44, -1.923], [-3.846, 10.879, -1.923], [-11.539, 10.879, -1.923], [0.0, 5.44, -1.923], [-7.693, 9.519, 0.0], [-3.846, 4.08, 0.0], [-3.846, 9.519, 0.0], [-7.693, 14.959, 0.0], [0.0, 4.08, 0.0], [-5.77, 13.599, 0.0], [-1.923, 8.159, 0.0], [-5.77, 8.159, 0.0], [-9.616, 13.599, 0.0], [-1.923, 2.72, 0.0], [-5.77, 12.239, 1.923], [-1.923, 6.8, 1.923], [-5.77, 6.8, 1.923], [-9.616, 12.239, 1.923], [1.923, 6.8, 1.923], [-7.693, 10.879, 1.923], [-3.846, 5.44, 1.923], [-3.846, 10.879, 1.923], [-11.539, 10.879, 1.923], [0.0, 5.44, 1.923], [-7.693, 9.519, 3.846], [-3.846, 4.08, 3.846], [-3.846, 9.519, 3.846], [-7.693, 14.959, 3.846], [0.0, 4.08, 3.846], [-5.77, 13.599, 3.846], [-1.923, 8.159, 3.846], [-5.77, 8.159, 3.846], [-9.616, 13.599, 3.846], [-1.923, 2.72, 3.846], [-5.793, 12.246, 5.772], [-1.918, 6.777, 5.747], [-5.774, 6.8, 5.756], [-9.621, 12.246, 5.798], [1.934, 6.798, 5.784], [-7.712, 10.875, 5.786], [-3.849, 5.433, 5.759], [-3.859, 10.897, 5.75], [-11.541, 10.868, 5.8], [0.016, 5.426, 5.776], [-3.842, 4.037, 7.654], [-5.788, 8.192, 7.653], [-3.846, 9.522, 7.648], [-1.937, 8.145, 7.648], [0.03, 4.074, 7.712], [-5.814, 13.591, 7.711], [-7.736, 9.515, 7.723], [-1.894, 2.712, 7.723], [-7.717, 14.983, 7.773], [-9.606, 13.562, 7.775], [-3.876, 5.421, 9.53], [-5.76, 6.804, 9.526], [-3.844, 10.895, 9.549], [-1.946, 6.77, 9.548], [-5.792, 12.191, 9.602], [0.0, 5.47, 9.607], [1.907, 6.863, 9.721], [-7.697, 10.797, 9.723], [-7.715, 16.311, 9.769], [-9.616, 12.229, 9.769], [-2.001, 8.034, 11.491], [-3.796, 9.633, 11.495], [-4.054, 4.144, 11.5], [-5.587, 8.075, 11.5], [-5.748, 13.375, 11.609], [-0.05, 4.278, 11.612], [1.803, 2.806, 11.657], [-7.6, 14.848, 11.656], [-1.971, 2.814, 11.674], [-7.675, 9.403, 11.676], [-4.815, 6.112, 12.788], [2.193, 5.608, 13.576], [-8.0, 12.044, 13.588], [-7.598, 7.557, 13.982], [-2.051, 4.659, 13.986], [-2.911, 8.82, 14.153], [0.596, 2.692, 14.518], [-6.406, 14.962, 14.511], [-0.2, 7.274, 15.066], [-5.612, 10.385, 15.068], [-4.831, 6.1, 15.33], [-8.672, 14.27, 16.272], [-1.677, 2.312, 16.644], [-7.981, 9.9, 16.643], [-2.414, 6.686, 17.095], [-3.396, 10.966, 17.091], [-0.519, 9.384, 17.798], [0.302, 4.96, 17.658], [-10.596, 11.547, 17.565], [-6.106, 12.696, 17.658], [-5.288, 8.278, 17.798], [-2.904, 8.801, 20.119], [-2.055, 4.511, 20.122], [2.526, 5.636, 20.069], [-8.327, 12.072, 20.068], [-7.599, 7.731, 20.104], [-0.219, 7.117, 20.102], [0.521, 2.781, 20.098], [-6.385, 14.858, 20.108], [-5.598, 10.544, 20.113], [-4.816, 6.117, 20.16], [-2.518, 6.648, 22.771], [-1.738, 2.309, 22.67], [-8.654, 14.297, 22.434], [-7.897, 9.931, 22.576], [-3.279, 11.009, 22.562], [-5.201, 8.292, 22.588], [-0.584, 9.357, 22.562], [0.184, 5.03, 22.625], [-10.581, 11.582, 22.69], [-5.973, 12.653, 22.68], [-4.832, 6.054, 25.115], [-0.189, 7.266, 25.158], [0.577, 2.953, 25.164], [-6.374, 14.826, 25.128], [-5.614, 10.368, 25.099], [-2.84, 8.892, 25.148], [-2.152, 4.462, 25.189], [2.411, 5.535, 25.136], [-8.316, 12.101, 25.114], [-7.449, 7.74, 25.13], [-5.056, 8.238, 27.543], [-0.557, 9.417, 27.668], [0.084, 5.13, 27.619], [-10.72, 11.576, 27.479], [-5.97, 12.562, 27.428]]}, "structure_relaxed_in_r2scan": {"lattice_angstrom": [[3.846, 5.44, 0.0], [-11.539, 10.879, 0.0], [2.518, -2.054, 45.405]], "species": ["Sn", "Sn", "Sn", "Sn", "Sn", "Sn", "Sn", "Sn", "Sn", "Sn", "La", "La", "La", "La", "La", "Si", "Si", "Si", "Si", "Si", "Si", "Si", "Si", "Si", "Si", "La", "Si", "Si", "Si", "Si", "Si", "Si", "Si", "Si", "Si", "Si", "Si", "Si", "Si", "Si", "Si", "Si", "Si", "Si", "Si", "Si", "Si", "Si", "Si", "Si", "Si", "Si", "Si", "Si", "Si", "Si", "Si", "Si", "Si", "Si", "Si", "Si", "Si", "Si", "Si", "Si", "Si", "Si", "Si", "Si", "Si", "Si", "Si", "Si", "Si", "Si", "Si", "Si", "Si", "Si", "Si", "Si", "Si", "Si", "Si", "Si", "Si", "Si", "Si", "Si", "Si", "Si", "Si", "Si", "Si", "Si", "Si", "Si", "Si", "Si", "Si", "Si", "Si", "Si", "Si", "Si", "Si", "Si", "Si", "Si", "Si", "Si", "Si", "Si", "Si", "Si", "Si", "Si", "Si", "Si", "Si", "Si", "Si", "Si", "Si", "Si", "Si", "Si", "Si", "Si", "Si", "Si", "Si", "Si", "Si", "Si", "Si", "Si", "Si", "Si", "Si", "Si", "Si", "Si", "Si", "Si", "Si", "La", "La", "La", "La", "La", "Sn", "Sn", "Sn", "Sn", "Sn", "Sn", "Sn", "Sn", "Sn", "Sn", "La", "La", "La", "La", "La", "Sn", "Sn", "Sn", "Sn", "Sn", "Sn", "Sn", "Sn", "Sn", "Sn", "Sn", "Sn", "Sn", "Sn", "Sn", "La", "La", "La", "La", "La", "Sn", "Sn", "Sn", "Sn", "Sn", "Sn", "Sn", "Sn", "Sn", "Sn", "La", "La", "La", "La", "La"], "cartesian_positions_angstrom": [[-10.476, 11.87, -17.374], [0.323, 5.471, -17.14], [-5.743, 13.05, -16.737], [-4.272, 4.5, -16.748], [-5.006, 8.781, -16.232], [-8.125, 12.504, -15.316], [-1.889, 4.949, -15.146], [2.68, 5.912, -15.33], [-2.673, 9.584, -14.616], [-7.168, 7.938, -14.404], [0.649, 3.112, -14.39], [-9.829, 9.852, -14.197], [-0.009, 7.646, -14.074], [-4.142, 6.669, -13.519], [-5.736, 11.015, -13.535], [-7.829, 13.412, -12.762], [-7.92, 9.716, -11.661], [-5.996, 8.273, -11.648], [-3.842, 9.493, -11.679], [-1.958, 8.02, -11.648], [-3.936, 4.096, -11.65], [-9.934, 13.038, -11.692], [-0.0, 4.124, -11.622], [-1.944, 2.784, -11.617], [-6.276, 14.219, -11.112], [2.714, 5.328, -12.069], [-5.8, 6.833, -9.736], [-3.903, 10.939, -9.764], [-3.868, 5.429, -9.705], [-5.848, 12.359, -9.638], [-1.907, 6.767, -9.679], [-7.706, 10.905, -9.621], [0.082, 5.439, -9.646], [-9.601, 12.24, -9.524], [2.015, 6.839, -9.59], [0.18, -0.136, -9.444], [-5.741, 13.575, -7.628], [-5.772, 8.153, -7.755], [-3.868, 9.55, -7.795], [-1.944, 8.145, -7.754], [-3.878, 4.087, -7.751], [1.918, 2.742, -7.637], [0.024, 4.12, -7.69], [-7.681, 9.527, -7.708], [-7.675, 14.906, -7.542], [-1.904, 2.763, -7.688], [-5.742, 12.207, -5.738], [-1.945, 6.824, -5.79], [-5.764, 6.805, -5.799], [-9.607, 12.23, -5.754], [1.917, 6.822, -5.774], [-7.68, 10.869, -5.772], [-3.85, 5.427, -5.794], [-3.827, 10.85, -5.803], [-11.545, 10.907, -5.718], [-0.013, 5.468, -5.766], [-7.693, 9.519, -3.846], [-3.846, 4.08, -3.846], [-3.846, 9.519, -3.846], [-7.693, 14.959, -3.846], [0.0, 4.08, -3.846], [-5.77, 13.599, -3.846], [-1.923, 8.159, -3.846], [-5.77, 8.159, -3.846], [-9.616, 13.599, -3.846], [-1.923, 2.72, -3.846], [-5.77, 12.239, -1.923], [-1.923, 6.8, -1.923], [-5.77, 6.8, -1.923], [-9.616, 12.239, -1.923], [1.923, 6.8, -1.923], [-7.693, 10.879, -1.923], [-3.846, 5.44, -1.923], [-3.846, 10.879, -1.923], [-11.539, 10.879, -1.923], [0.0, 5.44, -1.923], [-7.693, 9.519, 0.0], [-3.846, 4.08, 0.0], [-3.846, 9.519, 0.0], [-7.693, 14.959, 0.0], [0.0, 4.08, 0.0], [-5.77, 13.599, 0.0], [-1.923, 8.159, 0.0], [-5.77, 8.159, 0.0], [-9.616, 13.599, 0.0], [-1.923, 2.72, 0.0], [-5.77, 12.239, 1.923], [-1.923, 6.8, 1.923], [-5.77, 6.8, 1.923], [-9.616, 12.239, 1.923], [1.923, 6.8, 1.923], [-7.693, 10.879, 1.923], [-3.846, 5.44, 1.923], [-3.846, 10.879, 1.923], [-11.539, 10.879, 1.923], [0.0, 5.44, 1.923], [-7.693, 9.519, 3.846], [-3.846, 4.08, 3.846], [-3.846, 9.519, 3.846], [-7.693, 14.959, 3.846], [0.0, 4.08, 3.846], [-5.77, 13.599, 3.846], [-1.923, 8.159, 3.846], [-5.77, 8.159, 3.846], [-9.616, 13.599, 3.846], [-1.923, 2.72, 3.846], [-5.795, 12.25, 5.771], [-1.914, 6.778, 5.748], [-5.773, 6.802, 5.755], [-9.621, 12.246, 5.797], [1.936, 6.8, 5.781], [-7.712, 10.875, 5.783], [-3.847, 5.436, 5.755], [-3.86, 10.899, 5.749], [-11.541, 10.868, 5.798], [0.019, 5.425, 5.774], [-3.838, 4.039, 7.642], [-5.786, 8.196, 7.644], [-3.843, 9.522, 7.64], [-1.934, 8.153, 7.64], [0.03, 4.086, 7.715], [-5.811, 13.585, 7.713], [-7.738, 9.51, 7.711], [-1.888, 2.72, 7.712], [-7.713, 14.979, 7.768], [-9.607, 13.57, 7.769], [-3.866, 5.431, 9.508], [-5.756, 6.806, 9.513], [-3.832, 10.887, 9.541], [-1.948, 6.792, 9.541], [-5.782, 12.182, 9.6], [-0.003, 5.488, 9.604], [1.901, 6.882, 9.705], [-7.684, 10.785, 9.705], [-7.716, 16.33, 9.751], [-9.606, 12.218, 9.752], [-1.991, 8.037, 11.497], [-3.795, 9.656, 11.504], [-4.059, 4.16, 11.479], [-5.567, 8.076, 11.49], [-5.742, 13.366, 11.607], [-0.05, 4.301, 11.61], [1.791, 2.82, 11.641], [-7.58, 14.85, 11.643], [-1.97, 2.834, 11.662], [-7.666, 9.393, 11.664], [-4.787, 6.122, 12.79], [2.186, 5.63, 13.489], [-7.988, 12.025, 13.484], [-7.587, 7.514, 13.946], [-2.061, 4.688, 13.957], [-2.916, 8.805, 14.147], [0.597, 2.696, 14.507], [-6.394, 14.962, 14.508], [-0.191, 7.297, 15.051], [-5.617, 10.357, 15.055], [-4.842, 6.095, 15.326], [-8.667, 14.265, 16.211], [-1.684, 2.272, 16.63], [-7.967, 9.931, 16.63], [-2.435, 6.67, 17.082], [-3.372, 10.981, 17.089], [-0.526, 9.36, 17.772], [0.272, 4.948, 17.638], [-10.591, 11.549, 17.57], [-6.078, 12.706, 17.649], [-5.28, 8.291, 17.764], [-2.912, 8.821, 20.149], [-2.08, 4.492, 20.124], [2.507, 5.588, 20.122], [-8.319, 12.072, 20.134], [-7.572, 7.724, 20.13], [-0.23, 7.12, 20.085], [0.539, 2.798, 20.103], [-6.351, 14.867, 20.108], [-5.589, 10.528, 20.106], [-4.802, 6.119, 20.147], [-2.53, 6.636, 22.65], [-1.734, 2.315, 22.613], [-8.67, 14.285, 22.588], [-7.914, 9.93, 22.65], [-3.286, 10.994, 22.612], [-5.22, 8.294, 22.602], [-0.591, 9.342, 22.592], [0.172, 5.039, 22.646], [-10.604, 11.564, 22.696], [-5.975, 12.647, 22.667], [-4.81, 6.078, 25.131], [-0.15, 7.291, 25.206], [0.597, 2.952, 25.193], [-6.343, 14.812, 25.168], [-5.64, 10.352, 25.138], [-2.874, 8.847, 25.135], [-2.143, 4.46, 25.161], [2.437, 5.593, 25.15], [-8.302, 12.09, 25.116], [-7.481, 7.724, 25.149], [-5.091, 8.186, 27.609], [-0.592, 9.415, 27.703], [0.118, 5.153, 27.672], [-10.665, 11.589, 27.535], [-6.005, 12.533, 27.486]]}}], "notes_on_the_results": {"notes": ["the search could add or remove atoms at the chemical potentials given, as if from a reservoir, and the interface energy includes what that gained; had the two crystals been their only source, with pure elements left over, the same cells would give 1.11 J/m², or less if those elements reacted in turn"]}, "run_times": ["structure search with the learned potential PET-MAD, 2 runs (202 atoms): 1,044 to 1,180 s each on 16 vCPUs (AMD EPYC).", "r²SCAN relaxation in our DFT code, 2 runs (202 atoms): 271 to 353 s each on 16 vCPUs (AMD EPYC).", "r²SCAN single point in our DFT code (202 atoms): 1,082 s on 16 vCPUs (AMD EPYC).", "r²SCAN single point in our DFT code (202 atoms): 151 s on 16 vCPUs (AMD EPYC)."]}